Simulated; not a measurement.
{"formula": "La5Ag", "space_group": "P4/mmm", "property": "plasma frequency and Fermi velocity", "method": {"name": "r²SCAN", "program": "The DFT code and BoltzTraP2 26.3.1", "known_error": "In our tests on 28 metals, its plasma frequencies missed the measured ones by 13% in the median and were mostly too high, most of all in the magnets Fe and FeSn, at 1.7 and 2.6 times the measured."}, "notes": ["BoltzTraP2 interpolated the bands from 110 irreducible k-points. The sums over the Fermi surface are at 300 K, without spin–orbit coupling. The plasma frequency is Drude's, unscreened. All electrons are taken to have one mean free path λ, which isn't calculated. Correlations that make electrons heavier are left out.", "These are the figures of the magnetic order that is given, and can change much with that order.", "The remaining notes are on the crystal's structure and ground state.", "r²SCAN can give a metal moments that are too large, or that the real one lacks, and can choose the wrong order."], "values": {"plasma_frequency_eV": 2.85, "rms_fermi_velocity_1e5_m_per_s": 2.87, "resistivity_times_mean_free_path_1e-16_ohm_m2": 18.8, "lowest_plasma_frequency_eV": 2.15, "highest_plasma_frequency_eV": 3.15, "resistivity_times_mean_free_path_along_best_axis_1e-16_ohm_m2": 16.1, "resistivity_times_mean_free_path_along_worst_axis_1e-16_ohm_m2": 28.2}, "structure": {"cell": {"a": 3.825, "c": 14.322}, "sites": [["La", "1a", 0, 0, 0], ["La", "2g", 0, 0, 0.368], ["La", "2h", 0.5, 0.5, 0.1827], ["Ag", "1d", 0.5, 0.5, 0.5]], "relaxed_in": "r²SCAN", "starting_structure": "a calculated one from the Alexandria database"}, "ground_state": {"method": "r²SCAN", "program": "dft", "energy_above_hull_meV_per_atom": 0, "magnetic_order": "antiferromagnetic"}, "notes_on_the_results": {"notes": ["The plasma frequency is 3.15 eV in the ab plane and 2.15 along c, with a root mean square of 2.85. On their own k-mesh, these sums have 1.32 states per eV and atom at the Fermi level.", "The resistivity times λ is 16.1 × 10⁻¹⁶ Ω m² in the ab plane and 28.2 along c, with a harmonic mean of 18.8."]}, "run_times": {"this_property": ["r²SCAN single point with band energies, 3 runs (6 atoms, 486 k-points, spin-polarised): from 30 s (bands at 110 k-points) to 75 s (bands at 320 k-points) on 16 vCPUs (AMD EPYC), summing to 2.3 min.", "BoltzTraP2, band interpolation and Boltzmann transport, 2 runs (6 atoms, 12 bands): 3 s (56 irreducible k-points) and 4 s (110 irreducible k-points) on 4 vCPUs (AMD EPYC).", "Together these used 37 vCPU-minutes."]}}